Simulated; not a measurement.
{"formula": "Ba2Ti4O9F2", "space_group": "C2/m", "property": "point defect", "of": {"defect": "interstitial O"}, "method": {"name": "HSE06 supercell at one k-point, with the atoms held where r²SCAN left them after a search in PBEsol, and corrected for its size", "program": "VASP 6.6.1, with our DFT code for the band gap and the permittivities, and pydefect 0.10.1 for the correction"}, "notes": ["Charges from +4 to −2 were calculated, in a supercell of 85 atoms whose images lie 10.4 Å apart. There, at one mean-value k-point, away from Γ, VASP relaxed 35 defect structures with PBEsol, and then, with r²SCAN, the best at each charge that the defect held. A relaxation stops, often at its first step in the second functional, once it is predicted to gain under 4 meV more in the first or 8 meV in the second, and that gain is counted. One that runs out of steps may have up to 50 meV left. The size correction (after Kumagai and Oba) uses a static permittivity of 23 to 61 by axis.", "Only its likeliest places were calculated, so a lower one may have been missed.", "The remaining notes are on the crystal's structure and ground state.", "The gap in r²SCAN is typically 20 to 30% too narrow, by our tests."], "caution": "Some of these results are doubtful; see the notes after them.", "structure": {"cell": {"a": 14.779, "b": 3.906, "c": 10.372, "beta": 133.64}, "sites": [["Ba", "4i", 0.4267, 0, 0.1461], ["Ti", "4i", 0.1182, 0, 0.5467], ["Ti", "4i", 0.1665, 0, 0.2333], ["O", "2a", 0, 0, 0], ["O", "4i", 0.0618, 0, 0.6602], ["O", "4i", 0.1194, 0, 0.35], ["O", "4i", 0.3045, 0, 0.7565], ["O", "4i", 0.3536, 0, 0.4359], ["F", "4i", 0.2154, 0, 0.0759]], "relaxed_in": "r²SCAN", "starting_structure": "a guess, made by putting other elements into another crystal's structure, and relaxing or resizing it with learned potentials"}, "values": {"stable_charges": null, "transition_levels": null}, "ground_state": {"method": "r²SCAN", "program": "our DFT code", "energy_above_hull_meV_per_atom": 2, "magnetic_order": "none"}, "notes_on_the_results": {"notes": ["VASP then ran HSE06 on seven of the defect's structures and on the perfect cell, with the atoms held. Those are the states that were stable in r²SCAN or might become so, and the hybrid hasn't tested any other charge. The valence-band top is the perfect cell's highest level, moved by r²SCAN's step from its k-point to the true top, and the gap of 4.1 eV is HSE06's by our DFT code.", "Its levels in HSE06 aren't settled, since not every run finished soundly.", "Counting from the valence-band top, the study from r²SCAN's energies, in the same gap, has (+3/0) unsettled at 0.86 eV; (0/−2) at 2.51 eV.", "These further numbers aren't settled. By HSE06's own states, at +3, +2, 0, −1 and −2, (+3/+2) lies 0.70 eV above the valence-band top, (+2/0) lies 0.93 eV above the valence-band top, the metastable (−1/−2) lies 1.89 eV below the conduction-band bottom and (0/−2) lies 1.47 eV below the conduction-band bottom."], "on_the_method": {"known_error": "This sort of defect wasn't checked systematically, but donors' levels deeper than 0.1 eV were 0.3 eV from measured ones on average, and anion vacancies' 0.5 eV."}}, "run_times": {"this_property": ["Our DFT code, r²SCAN single point (17 atoms, 48 k-points): 12 s on 4 vCPUs (Intel Xeon).", "Our DFT code, HSE06 single point with band energies (17 atoms, 60 k-points, bands at 6 k-points): 3.1 min on 16 vCPUs (Intel Xeon).", "Our DFT code, r²SCAN single point with band energies (17 atoms, 81 k-points, bands at 4 k-points): 19 s on 4 vCPUs (AMD EPYC).", "Our DFT code, r²SCAN DFPT Γ-point phonons, permittivity and Born charges with their ground state (17 atoms, 48 k-points, further k-points of its own for the field's response): 38 s on 16 vCPUs (Intel Xeon).", "pydefect, finite-size charge corrections, 47 runs: 2 to 6 s each on 4 vCPUs, summing to 2.0 min.", "Its runs, timed or not, include those on the perfect crystal, and the semilocal search for the defect's structures."]}}